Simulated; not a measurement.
{"material": "HfO2 with Sc on 12.5% of the cation sites and compensating vacancies on 3.12% of the O sites, as a (001) film at -2% biaxial strain", "wanted": "its permittivity, stiffness and piezoelectric constants", "series": ["HfO2 with 2n Sc on cation sites and n anion vacancies, in a cell of 32 formula units, as a (001) film at -2% strain: the number n changes", "Fluorite oxides with 4 Sc on cation sites and 2 anion vacancies, in a cell of 32 formula units, as a (001) film at -2% strain: the host changes", "HfO2 with 4 X on cation sites and 2 anion vacancies, in a cell of 32 formula units, as a (001) film at -2% strain: the element X changes", "HfO2 with 4 Sc on cation sites and 2 anion vacancies, in a cell of 32 formula units, as a (001) film: the strain changes"], "method": "Plane-wave PAW DFT in our DFT code, at 0 K, in a neutral periodic cell of 32 formula units, Hf28Sc4O62, with a smooth cutoff centred at 570 eV (510 in HSE06). Structures were searched with the learned potential PET-MAD, and relaxed on the forces of r²SCAN+rVV10. The cations are in one fixed quasi-random arrangement. Vacancies and guest anions are on the lowest sites that a search of each stress-free phase found. The search for the tetragonal phase leans against forms in which Hf and Zr lose their eighth bond, so such a form can lie lower. The film is a bulk cell with no surfaces, whose plane is held at this strain from the same composition's stress-free polar phase (positive is tensile). It can stretch and shear out of that plane. The other phases are clamped to that plane, each in the lowest of the orientations that fit it best. One that wasn't found may last in an orientation that fits less well. Values in r²SCAN, PBEsol and LDA are each relaxed again in that functional, on its own lattice. Gaps are between the last filled and the first empty level on four k-points that include Γ, after a search for lower electronic states, and HSE06's are on the r²SCAN+rVV10 structures. Optical permittivities and Born charges are by perturbation theory, on k-points that our DFT code refines. The ions' harmonic response, the stiffness and the Berry phases are by finite differences on the k-point (¼, ¼, ¼).", "definitions": "Permittivities are relative and at fixed strain, stiffnesses are at fixed field, and piezoelectric constants are the proper ones. All are those of one domain, with no part from moving walls, hopping defects or a change of phase. Axes 1, 2 and 3 are x, y and z, which lie along or near each cell's a, b and c. In the polar phase a is the long axis, and c points along the polarisation as counted from the fluorite structure. The tetragonal phase has a cell like the fluorite's, and its fourfold axis is that of its largest shift, which is usually a. d33f is along the normal of the film, with the plane across it clamped. A mean is a third of the trace. Stiffnesses are the slopes of the stress in the strained state, and C13 is that of σ3. The effective polar frequency is that at which one vibration with all the Born charges' strength would give the ions' part of the permittivity. The shifts are means along axis 3, for a field or a strain along it, and linearity is tested only there. Coordinations are Hoppe's effective ones.", "known_errors": ["Mean errors of r²SCAN+rVV10 against measurements at room temperature, with marks that were set beforehand: monoclinic and polar fluorites' static permittivity, 17% on 4 values (mark 25%); bulk yttria-stabilised zirconia's static permittivity, 21% on 4 values (mark 20%) and 44% on 1 change with doping, which misses; doped tetragonal and cubic films' static permittivity, 41% on 6 values (mark 25%), which misses; yttria-stabilised zirconia's optical permittivity, 9% on 1 value (mark 10%).", "For HfO2 and its alloys alone, the sizes were off by these amounts: static permittivity −31 to +145% (8 values).", "For ZrO2 and its alloys alone, the sizes were off by these amounts: static permittivity −11 to +27% (6 values); optical permittivity +9% (1 value).", "Laboratories differ by up to about half on these permittivities. Stiffnesses, piezoelectric constants, strained films and uncompensated vacancies weren't checked against measurements.", "Against denser k-meshes, in one or two doped cells, the semilocal permittivities, stiffnesses and e33 moved by 0.2% at most, and the shears' e by under 2%, but the one k-point splits tetragonal HfO2's two equal principal values by up to 6%.", "In 16 polar cells VASP, along our DFT code's patterns of shifts, differed on average by 2.9% in the ions' part of ε33, 3.7% in e33 and 0.6% in C33.", "In 3 doped hafnias, the standard deviation between two or three quasi-random arrangements was 0 to 2% in the monoclinic phase's mean static permittivity, 1 to 5% in the polar one's, 18 to 39% in the tetragonal one's and 7 to 43% in e33.", "In 5 doped zirconias, the standard deviation between two or three quasi-random arrangements was 0 to 1% in the monoclinic phase's mean static permittivity, 1 to 10% in the polar one's, 2 to 7% in the tetragonal one's and 3 to 32% in e33."], "doubts": ["Some of these results are doubtful; see the notes after them."], "phases": {"polar orthorhombic (Pca2₁)": {"mean_static_permittivity": {"r²SCAN+rVV10": 20.0, "r²SCAN": 20.6, "PBEsol": 21.4, "LDA": 20.4}, "static_permittivity_normal_to_the_film": {"r²SCAN+rVV10": 22.6, "r²SCAN": 23.5, "PBEsol": 24.0, "LDA": 22.6}, "static_permittivity_11_22_33": {"r²SCAN+rVV10": [17.8, 19.7, 22.6], "r²SCAN": [18.2, 20.2, 23.5], "PBEsol": [18.9, 21.3, 24.0], "LDA": [18.1, 20.5, 22.6]}, "mean_optical_permittivity": {"r²SCAN+rVV10": 4.68, "r²SCAN": 4.66, "PBEsol": 5.09, "LDA": 5.11}, "e33_C_per_m2": {"r²SCAN+rVV10": -0.57, "r²SCAN": -0.45, "PBEsol": -0.5, "LDA": -0.62}, "e31_C_per_m2": {"r²SCAN+rVV10": -0.27, "r²SCAN": -0.3, "PBEsol": -0.19, "LDA": -0.14}, "e32_C_per_m2": {"r²SCAN+rVV10": -1.14, "r²SCAN": -1.08, "PBEsol": -1.1, "LDA": -1.14}, "e15_C_per_m2": {"r²SCAN+rVV10": 0.14, "r²SCAN": 0.12, "PBEsol": 0.14, "LDA": 0.18}, "e24_C_per_m2": {"r²SCAN+rVV10": 0.65, "r²SCAN": 0.66, "PBEsol": 0.69, "LDA": 0.7}, "d33f_pm_per_V": {"r²SCAN+rVV10": -1.34, "r²SCAN": -1.05, "PBEsol": -1.23, "LDA": -1.45}, "C11_C22_C33_GPa": {"r²SCAN+rVV10": [437, 417, 430], "r²SCAN": [426, 415, 428], "PBEsol": [415, 397, 411], "LDA": [445, 417, 432]}, "C23_C13_C12_GPa": {"r²SCAN+rVV10": [154, 139, 196], "r²SCAN": [152, 133, 189], "PBEsol": [149, 136, 189], "LDA": [161, 150, 207]}, "C44_C55_C66_GPa": {"r²SCAN+rVV10": [86, 84, 127], "r²SCAN": [85, 80, 123], "PBEsol": [79, 78, 119], "LDA": [83, 85, 127]}, "gap_eV": {"r²SCAN+rVV10": 4.26, "r²SCAN": 4.32, "PBEsol": 3.78, "LDA": 3.74, "HSE06": 5.39}, "lattice_constants_A": {"r²SCAN+rVV10": [5.1, 4.929, 5.122], "r²SCAN": [5.116, 4.94, 5.135], "PBEsol": [5.098, 4.927, 5.121], "LDA": [5.051, 4.887, 5.079]}, "what_explains_them_in_r²SCAN+rVV10": {"angles_deg": [89.3, 89.8, 90.0], "volume_per_cation_site_A3": 32.19, "density_g_per_cm3": 9.946, "by_element": {"Sc": {"coordination": 6.2, "bond_A": 2.109, "bader_charge_e": 2.11, "mean_born_charge_e": 3.94, "shift_against_O_pm_per_MV_per_cm": 0.85, "shift_against_O_pm_per_percent_of_strain": -0.54}, "Hf": {"coordination": 6.7, "bond_A": 2.109, "bader_charge_e": 2.72, "mean_born_charge_e": 5.15, "shift_against_O_pm_per_MV_per_cm": 0.71, "shift_against_O_pm_per_percent_of_strain": -0.57}, "O": {"coordination": 3.4, "bond_A": 2.109, "bader_charge_e": -1.36, "mean_born_charge_e": -2.58}}, "mean_stress_in_the_plane_GPa": -9.9, "anions'_mean_polar_shift_A": 0.248, "vacancies'_and_guest_anions'_sites": [{"what": "anion vacancy", "bonded_sites": ["Hf", "Hf", "Sc"], "nearest_dopant_A": 2.1, "nearest_vacancy_A": 3.0}, {"what": "anion vacancy", "bonded_sites": ["Hf", "Hf", "Sc"], "nearest_dopant_A": 2.1, "nearest_vacancy_A": 3.0}], "effective_polar_frequency_per_cm": 321, "ions'_part_of_the_permittivity_33": {"linear": 18.0, "between fields of ±1 MV/cm": 18.0}, "with_the_ions_clamped": {"e33_C_per_m2": 0.55, "C33_GPa": 468}, "ions'_part_of_e33_C_per_m2": {"linear": -1.12, "between strains of ±0.5%": -1.13}}}, "tetragonal (P4₂/nmc)": {"orientation": "It has its fourfold axis along the film's normal.", "mean_static_permittivity": {"r²SCAN+rVV10": 32.6, "r²SCAN": 37.8, "PBEsol": 34.1, "LDA": 30.8}, "static_permittivity_normal_to_the_film": {"r²SCAN+rVV10": 19.8, "r²SCAN": 19.6, "PBEsol": 21.1, "LDA": 21.5}, "static_permittivity's_principal_values": {"r²SCAN+rVV10": [19.8, 35.3, 42.6], "r²SCAN": [19.5, 41.5, 52.5], "PBEsol": [21.0, 36.8, 44.3], "LDA": [21.5, 32.7, 38.1]}, "mean_optical_permittivity": {"r²SCAN+rVV10": 4.7, "r²SCAN": 4.67, "PBEsol": 5.1, "LDA": 5.14}, "gap_eV": {"r²SCAN+rVV10": 4.75, "r²SCAN": 4.76, "PBEsol": 4.26, "LDA": 4.26, "HSE06": 5.97}, "lattice_constants_A": {"r²SCAN+rVV10": [5.1, 4.929, 5.153], "r²SCAN": [5.116, 4.94, 5.178], "PBEsol": [5.098, 4.927, 5.15], "LDA": [5.051, 4.887, 5.089]}, "share_of_Hf_and_Zr_with_eight_bonds_of_those_that_vacancies_allow": {"r²SCAN+rVV10": 0.71, "r²SCAN": 0.71, "PBEsol": 0.71, "LDA": 0.81}, "what_explains_them_in_r²SCAN+rVV10": {"angles_deg": [89.5, 89.3, 90.0], "volume_per_cation_site_A3": 32.38, "density_g_per_cm3": 9.886, "by_element": {"Sc": {"coordination": 5.8, "bond_A": 2.114, "bader_charge_e": 2.11, "mean_born_charge_e": 3.9, "shift_against_O_pm_per_MV_per_cm": 0.76}, "Hf": {"coordination": 6.8, "bond_A": 2.133, "bader_charge_e": 2.73, "mean_born_charge_e": 5.22, "shift_against_O_pm_per_MV_per_cm": 0.56}, "O": {"coordination": 3.5, "bond_A": 2.132, "bader_charge_e": -1.37, "mean_born_charge_e": -2.61}}, "mean_stress_in_the_plane_GPa": -4.4, "anions'_mean_tetragonal_shift_along_a_b_c_A": [0.02, 0.0, 0.23], "vacancies'_and_guest_anions'_sites": [{"what": "anion vacancy", "bonded_sites": ["Hf", "Hf", "Hf", "Sc"], "nearest_dopant_A": 2.0, "nearest_vacancy_A": 5.6}, {"what": "anion vacancy", "bonded_sites": ["Hf", "Hf", "Sc", "Sc"], "nearest_dopant_A": 2.0, "nearest_vacancy_A": 5.6}], "effective_polar_frequency_per_cm": 238, "ions'_part_of_the_permittivity_33": {"linear": 15.2, "between fields of ±1 MV/cm": 15.2}}}, "monoclinic (P2₁/c)": {"orientation": "It has its long axis (when stress-free) along the film's normal and its twofold axis in the film's plane.", "mean_static_permittivity": {"r²SCAN+rVV10": 16.0, "r²SCAN": 16.4, "PBEsol": 16.9, "LDA": 16.2}, "static_permittivity_normal_to_the_film": {"r²SCAN+rVV10": 14.6, "r²SCAN": 14.9, "PBEsol": 15.3, "LDA": 14.5}, "static_permittivity's_principal_values": {"r²SCAN+rVV10": [14.0, 16.8, 17.2], "r²SCAN": [14.2, 17.3, 17.6], "PBEsol": [14.7, 17.8, 18.2], "LDA": [14.2, 17.0, 17.5]}, "mean_optical_permittivity": {"r²SCAN+rVV10": 4.54, "r²SCAN": 4.51, "PBEsol": 4.91, "LDA": 4.94}, "gap_eV": {"r²SCAN+rVV10": 4.02, "r²SCAN": 4.07, "PBEsol": 3.6, "LDA": 3.54, "HSE06": 5.17}, "lattice_constants_A": {"r²SCAN+rVV10": [5.1, 4.929, 5.345], "r²SCAN": [5.116, 4.94, 5.369], "PBEsol": [5.098, 4.927, 5.351], "LDA": [5.051, 4.887, 5.305]}, "what_explains_them_in_r²SCAN+rVV10": {"angles_deg": [98.1, 90.0, 90.0], "volume_per_cation_site_A3": 33.25, "density_g_per_cm3": 9.627, "by_element": {"Sc": {"coordination": 6.1, "bond_A": 2.098, "bader_charge_e": 2.1, "mean_born_charge_e": 3.88, "shift_against_O_pm_per_MV_per_cm": 0.48}, "Hf": {"coordination": 6.5, "bond_A": 2.1, "bader_charge_e": 2.71, "mean_born_charge_e": 5.08, "shift_against_O_pm_per_MV_per_cm": 0.39}, "O": {"coordination": 3.4, "bond_A": 2.1, "bader_charge_e": -1.36, "mean_born_charge_e": -2.55}}, "mean_stress_in_the_plane_GPa": -10.1, "vacancies'_and_guest_anions'_sites": [{"what": "anion vacancy", "bonded_sites": ["Hf", "Hf", "Sc"], "nearest_dopant_A": 2.0, "nearest_vacancy_A": 3.9}, {"what": "anion vacancy", "bonded_sites": ["Hf", "Hf", "Sc"], "nearest_dopant_A": 2.0, "nearest_vacancy_A": 3.9}], "effective_polar_frequency_per_cm": 367, "ions'_part_of_the_permittivity_33": {"linear": 10.1, "between fields of ±1 MV/cm": 10.1}}}}, "changes": {"from": "HfO2 with Sc on 12.5% of the cation sites and compensating vacancies on 3.12% of the O sites, as a (001) film at 0% biaxial strain", "the polar phase's static permittivity normal to the film": {"r²SCAN+rVV10": -1.2, "r²SCAN": -1.0, "PBEsol": -0.8, "LDA": -1.3, "methods_agree_on_the_sign": "yes"}, "the polar phase's e33, in C/m²": {"r²SCAN+rVV10": 0.37, "r²SCAN": 0.4, "PBEsol": 0.37, "LDA": 0.33, "methods_agree_on_the_sign": "yes"}, "the polar phase's d33 with its plane clamped, in pm/V": {"r²SCAN+rVV10": 1.01, "r²SCAN": 1.08, "PBEsol": 1.05, "LDA": 0.93, "methods_agree_on_the_sign": "yes"}, "the monoclinic phase's static permittivity normal to the film, with its long axis (when stress-free) along the film's normal and its twofold axis in the film's plane": {"r²SCAN+rVV10": -0.2, "r²SCAN": -0.3, "PBEsol": -0.3, "LDA": -0.2, "methods_agree_on_the_sign": "too close to tell"}}, "r²SCAN+rVV10_structure_of_the_polar_phase": {"cell_A": [[10.201, 0.0, 0.0], [0.0, 9.858, 0.0], [0.038, 0.123, 10.244]], "fractional_positions": {"Sc": "0.9997 0.9876 0.9864; 0.7689 0.4919 0.7521; 0.4832 0.4864 0.4974; 0.5082 0.2678 0.2523", "Hf": "0.9811 0.9906 0.5002; 0.0154 0.7561 0.7496; 0.0183 0.7648 0.2471; 0.9832 0.4931 0.0018; 0.9846 0.4926 0.5010; 0.0157 0.2597 0.7561; 0.0160 0.2591 0.2546; 0.7625 0.9888 0.7532; 0.7613 0.9816 0.2459; 0.7341 0.7532 0.9919; 0.7339 0.7558 0.4998; 0.7654 0.4885 0.2559; 0.7306 0.2762 0.0071; 0.7383 0.2724 0.5198; 0.4872 0.9833 0.9823; 0.4844 0.9919 0.5024; 0.5175 0.7474 0.7402; 0.5160 0.7569 0.2462; 0.4789 0.4922 0.0022; 0.5127 0.2629 0.7534; 0.2634 0.9889 0.7450; 0.2755 0.9928 0.2492; 0.2342 0.7595 0.9994; 0.2344 0.7577 0.4989; 0.2662 0.4893 0.7485; 0.2668 0.4903 0.2534; 0.2286 0.2590 0.0056; 0.2341 0.2615 0.5020", "O": "0.8691 0.8540 0.8722; 0.8787 0.8548 0.6261; 0.8734 0.8493 0.3750; 0.8801 0.8794 0.1216; 0.9361 0.5885 0.8240; 0.8159 0.5857 0.5632; 0.9364 0.5877 0.3146; 0.8145 0.5888 0.0740; 0.8697 0.3512 0.8830; 0.8838 0.3547 0.6316; 0.8697 0.3524 0.3817; 0.8785 0.3527 0.1312; 0.9179 0.0967 0.8271; 0.8149 0.0919 0.5758; 0.9092 0.0979 0.3233; 0.6162 0.8833 0.8631; 0.6320 0.8945 0.6206; 0.6231 0.9035 0.3702; 0.6332 0.8975 0.1107; 0.6836 0.6560 0.8200; 0.5654 0.6601 0.5634; 0.6854 0.6636 0.3162; 0.5621 0.6639 0.0652; 0.6162 0.3887 0.8824; 0.6309 0.3946 0.6357; 0.6263 0.3733 0.3778; 0.6228 0.4035 0.1259; 0.6601 0.1330 0.8807; 0.5740 0.1565 0.5813; 0.6782 0.1515 0.1652; 0.3709 0.8535 0.8738; 0.3791 0.8518 0.6236; 0.3726 0.8525 0.3728; 0.3851 0.8554 0.1201; 0.4342 0.5824 0.8191; 0.3153 0.5871 0.5691; 0.4374 0.5855 0.3104; 0.3106 0.5878 0.0689; 0.3660 0.3484 0.8782; 0.3781 0.3464 0.6296; 0.3659 0.3552 0.3780; 0.3774 0.3534 0.1260; 0.4299 0.0856 0.8095; 0.3153 0.0868 0.5651; 0.4450 0.0913 0.3245; 0.3430 0.1004 0.0704; 0.1213 0.8916 0.8686; 0.1292 0.8962 0.6206; 0.1196 0.9029 0.3714; 0.1414 0.8988 0.1231; 0.1867 0.6606 0.8176; 0.0646 0.6628 0.5686; 0.1841 0.6645 0.3181; 0.0599 0.6695 0.0659; 0.1193 0.3954 0.8778; 0.1296 0.3960 0.6269; 0.1185 0.3962 0.3768; 0.1278 0.3984 0.1276; 0.1779 0.1531 0.8295; 0.0651 0.1593 0.5735; 0.1834 0.1602 0.3174; 0.0570 0.1593 0.0752"}}, "notes_on_the_results": {"doubts": ["In r²SCAN+rVV10, r²SCAN and PBEsol the tetragonal cell has distorted with the cell's own period, and only 71% of the Hf and Zr that could have eight bonds keep them. That can halve its permittivity."]}, "run_times": ["one phase's search with PET-MAD, and its r²SCAN+rVV10 relaxations in our DFT code, 3 runs (94 atoms): 1,304 to 2,056 s each on 4 vCPUs (AMD EPYC).", "one phase's search with PET-MAD, and its r²SCAN+rVV10 relaxations in our DFT code, 3 runs (94 atoms): 1,780 to 2,663 s each on 8 vCPUs (AMD EPYC).", "one phase's r²SCAN+rVV10 relaxations in our DFT code as a clamped film, with starts and steps from PET-MAD, 3 runs (94 atoms): 143 to 530 s each on 8 vCPUs (AMD EPYC, Intel Xeon).", "r²SCAN+rVV10 relaxations and responses to fields and strains, for 3 phases, in our DFT code (94 atoms): 4,164 s on 16 vCPUs (AMD EPYC).", "the phases relaxed again in r²SCAN, in our DFT code, with steps from PET-MAD (94 atoms): 187 s on 8 vCPUs (Intel Xeon).", "r²SCAN relaxations and responses to fields and strains, for 3 phases, in our DFT code (94 atoms): 2,608 s on 16 vCPUs (Intel Xeon).", "the phases relaxed again in PBEsol, in our DFT code, with steps from PET-MAD (94 atoms): 122 s on 8 vCPUs (Intel Xeon).", "PBEsol relaxations and responses to fields and strains, for 3 phases, in our DFT code (94 atoms): 1,611 s on 16 vCPUs (Intel Xeon).", "the phases relaxed again in LDA, in our DFT code, with steps from PET-MAD (94 atoms): 175 s on 8 vCPUs (Intel Xeon).", "LDA relaxations and responses to fields and strains, for 3 phases, in our DFT code (94 atoms): 3,570 s on 16 vCPUs (Intel Xeon).", "HSE06 single points in our DFT code, with a search for lower electronic states (94 atoms): 30 s on one H100."]}